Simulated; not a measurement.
{"formula": "SrWO4", "space_group": "I4_1/a", "property": "the optical frequencies, with the atoms that move in each", "method": {"name": "lattice dynamics at Γ, starting from the crystal as relaxed in PBE0", "program": "our DFT code", "run_in": "PBE0", "as_run": ["Our DFT code calculated the vibrations at Γ by perturbation theory in PBE0, for the relaxed crystal. The force constants come from a coarser k-mesh than usual, and are corrected by the change that r²SCAN shows between the two."], "in_general": "The harmonic frequencies at the zone centre of the primitive cell are calculated in the ground state's own method and magnetic order, for a metal or an insulator. They leave out the longitudinal shift, anharmonicity and the rest of the zone, so they can't show that a crystal is stable. Against 15 or more crystals' measurements, r²SCAN's and HSE06's highest frequency was typically 2 or 3% off, more if soft. Our DFT code gives the force constants, or VASP the forces on displaced atoms, from which our own scripts take them. The scripts impose the crystal's symmetry and the acoustic sum rule, and find the modes."}, "notes": ["Our DFT code calculated the vibrations at Γ by perturbation theory in PBE0, for the relaxed crystal. The force constants come from a coarser k-mesh than usual, and are corrected by the change that r²SCAN shows between the two."], "values": {"lowest_optical_vibration_at_Γ_in_cm⁻¹": 76, "highest_vibration_at_Γ_without_the_longitudinal_shift_in_cm⁻¹": 956}, "structure": {"origin_choice": 2, "cell": {"a": 5.445, "c": 11.965}, "sites": [["Sr", "4a", 0, 0.25, 0.125], ["W", "4b", 0, 0.25, 0.625], ["O", "16f", 0.1383, 0.0154, 0.707]], "relaxed_in": "PBE0", "starting_structure": "a calculated one from the Materials Project"}, "notes_on_the_results": {"notes": ["Optical vibrations at Γ in cm⁻¹, each with the element that has the largest share of its kinetic energy: 76 (79% W), 101 (×2, 69% W), 127 (×2, 85% Sr), 134 (72% Sr), 135 (×2, 49% Sr), 145 (×2, 61% O), 155 (94% Sr), 191 (100% O), 233 (×2, 94% O), 244 (100% O), 257 (90% O), 305 (×2, 89% O), 332 (99% O), 336 (100% O), 380 (97% O), 381 (×2, 95% O), 410 (98% O), 412 (100% O), 810 (90% O), 811 (×2, 88% O), 818 (×2, 87% O), 853 (87% O), 954 (100% O), 956 (100% O). In a polar crystal these are the transverse frequencies.", "Each element's frequency in cm⁻¹, if one of its atoms moved in every primitive cell, all in step, with the other atoms held, as a root mean square over sites and directions: Sr 130, W 309 and O 533. The root mean square of all the frequencies at Γ, with the three acoustic ones as zero, is 456 cm⁻¹."]}, "run_times": {"this_calculation": ["Our DFT code, PBE0 DFPT Γ-point phonons with their ground state (12 atoms, 32 k-points): 6.5 min on 16 vCPUs (AMD EPYC).", "Our DFT code, r²SCAN DFPT Γ-point phonons with their ground state, 2 runs (12 atoms): 10 s (32 k-points) and 33 s (75 k-points) on 16 vCPUs.", "Together these used 1.9 vCPU-hours."]}}